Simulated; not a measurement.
{"property": "adsorption energy", "adsorbate": "O", "adsorbate_name": "oxygen atom", "adsorbate_formula": "O", "surface": "bare hexagonal La₂O₃(0001)", "series": ["Adsorption of single atoms on bare hexagonal La₂O₃(0001), changing the element", "Adsorption of OHx on bare hexagonal La₂O₃(0001), changing the number of H", "Adsorption of O on bare oxides, changing the oxide", "Adsorption of O on hexagonal La₂O₃(0001), changing how the surface is ended"], "definition": "The energy of the slab with one adsorbate, less those of the relaxed clean slab and the free adsorbate, so that a negative one means binding. It has no zero-point, thermal or spin–orbit term.", "method": "Plane-wave PAW DFT, with a dipole correction and Gaussian smearing of 0.01 eV, extrapolated to none. r²SCAN+rVV10 relaxed the slabs at a cutoff of 570 eV with the Γ point. rev-vdW-DF2, RPBE-D3, HSE06-D3 and ωB97M-V are self-consistent single points on those structures, at 510 eV (570 for ωB97M-V). D3 is the dftd3 library's, with zero damping for RPBE and Becke–Johnson damping for HSE06. The free adsorbate is in a box, at Γ. The DFT code's cutoffs are the middle of a smooth edge, and its single points have its search for lower electronic states. The slab's runs have no spin, and that with the adsorbate was tested for a magnetic state.", "slab": "The slab was cut from the bulk crystal, with 2 layers of five planes, of which the lowest is held. Its back is bare and relaxed. Its cell has 54 O and 36 La, and one adsorbate on one side, which is 0.83 per nm².", "search": "The learned potential PET-MAD with D3 proposed poses from 64 starts and 8 further moves. DFT took a few steps in 16 trials, starting with 0 or 2 unpaired electrons, and went on to relax 4. The search didn't look for reactions with the surface or for sites beneath it, which may lie lower. Starts were put in contact, so a barrier may lie between the gas and a structure here.", "known_errors": "Against 25 measured energies of small molecules on bare MgO, TiO₂ and ZnO, r²SCAN+rVV10 passed our check. It missed them by 0.12 eV on average (20% of their mean), always binding too strongly, and changes between like cases by 0.08 eV (23%). The other methods' errors in the energies were 9% in rev-vdW-DF2, 17% in RPBE-D3, 24% in HSE06-D3 and 19% in ωB97M-V. None of those adsorbates was a radical or a reactive fragment, so this case counts as unchecked. In 76 adsorptions of molecules on silicon and, less often, its oxide and nitride, mostly weak ones, the mean differences from our values corrected to CCSD(T) were 8% (0.05 eV) for r²SCAN+rVV10, 10% for rev-vdW-DF2, 12% for ωB97M-V, 15% for RPBE-D3 and 17% for HSE06-D3. In 70 random cases, two searches that were at least as thorough as this one differed by over 0.05 eV in five (by up to 1.2 eV, or about 50%), and in a sixth only one of them found a minimum with the molecule whole. So a lower structure is missed in a few per cent or more. In 25 cases, 1.3 to 2 times the area moved the energy by 0.02 eV on average (1%), and 0.19 at most. In 27 cases on nine crystalline faces, a slab half as thick again moved it by 0.01 eV on average (1%) and 0.08 at most, but on rutile TiO₂(110) the thickness moved it by up to 0.3 eV (12%).", "adsorption_energy_eV": {"r²SCAN+rVV10": -2.84, "rev-vdW-DF2": -3.12, "RPBE-D3": -2.67, "HSE06-D3": -2.71, "ωB97M-V": -2.69}, "the_same_from_half_of_O2_eV": {"r²SCAN+rVV10": -0.01, "rev-vdW-DF2": -0.04, "RPBE-D3": 0.23, "HSE06-D3": 0.01, "ωB97M-V": -0.02}, "in_r²SCAN+rVV10": {"geometry": {"about": "A bond here is a distance within 0.4 Å of the sum of two covalent radii, or 0.3 Å with H.", "binding": "It is bonded to 3 La and 1 O of the surface. Within the slab 1 La–O bond formed.", "bonds_to_the_surface": {"adsorbate O to surface La (which had bonds to 6 O)": {"ang": [2.62, 2.62, 2.62], "bond_index_ICOBI": [0.29, 0.29, 0.29]}, "adsorbate O to surface O (which had bonds to 3 La)": {"ang": [1.47], "bond_index_ICOBI": [0.95]}}, "height_of_its_lowest_O_over_the_outermost_O_ang": 0.48, "largest_move_in_the_slab_but_for_H_ang": {"O": 1.04}, "shortest_distance_to_its_periodic_images_ang": 11.79}, "parts_of_the_energy_eV": {"straining_the_slab": 0.72, "joining_the_two_in_those_shapes": -3.56}, "rVV10's_term_within_the_whole_eV": -0.08, "bader_charges_e": {"net_on_the_adsorbate's_atoms": -0.71, "at_its_closest_bonds_before_and_after": {"surface La (which had bonds to 6 O)": [2.09, 2.08], "surface O (which had bonds to 3 La)": [-1.38, -0.79]}}, "shift_of_the_vacuum_level_on_adsorption_eV": 0.08, "moments_muB": {"free_adsorbate": 2.0, "clean_slab": 0.0, "slab_with_the_adsorbate": 0.0, "of_which_on_the_adsorbate_by_hirshfeld": 0.0}, "vibrations": {"about": "Harmonic and unscaled. The slab is fixed but for atoms bonded to the adsorbate (unless 6.5 or more times as heavy as their partner), so some modes are partly the slab's. The zero-point change is with all of it fixed. The adsorbed list has only modes with over 12% of their kinetic energy on the adsorbate. Modes against the surface are rough, and those under 100 cm⁻¹ aren't listed.", "adsorbed_per_cm": [924], "change_of_zero_point_energy_on_adsorption_eV": 0.07}, "other_relaxed_structures": [{"binding": "It is bonded to 2 La and 1 O of the surface.", "closest_bonds": ["adsorbate O to surface La (which had bonds to 6 O), 2.44 Å", "adsorbate O to surface La (which had bonds to 6 O), 2.44 Å"], "energy_from_the_same_zero_eV": -2.82}], "structure": {"about": "In Å, from the slab's nearest atom, with z along the outward normal.", "cell_ang": [[11.786, 0.0, 0.0], [-5.893, 10.207, 0.0], [0.0, 0.0, 27.0]], "adsorbate": ["O 0.00 0.00 1.47"], "nearest_atoms_of_the_slab": ["O 0.00 0.00 0.00", "La -2.10 -1.21 0.47", "La 0.00 2.42 0.47", "La 2.10 -1.21 0.47", "O -2.25 1.30 -1.08", "O 0.00 -2.60 -1.08", "O 2.25 1.30 -1.08", "O -3.94 -0.02 1.15", "O -1.95 3.43 1.15", "O -1.99 -3.40 1.15"]}}, "orbital_levels_from_the_vacuum_eV": {"about": "A thin slab's edges differ from a thick crystal's, and may be those of either face. An empty level within 1.2 eV of the vacuum is left out.", "r²SCAN+rVV10": {"clean_slab_over_the_whole_zone": {"highest_filled": -5.74, "lowest_empty": -1.34}, "free_adsorbate": {"highest_filled": -7.89, "lowest_empty": -5.43}, "clean_slab_on_the_mesh": {"highest_filled": -5.81, "lowest_empty": -1.34}, "with_the_adsorbate_on_the_mesh": {"highest_filled": -5.74, "lowest_empty": -1.43, "shares_of_those_on_the_adsorbate": [0.11, 0.0]}}, "HSE06": {"clean_slab_over_the_whole_zone": {"highest_filled": -6.36}, "free_adsorbate": {"highest_filled": -9.06, "lowest_empty": -4.72}, "clean_slab_on_the_mesh": {"highest_filled": -6.44}, "with_the_adsorbate_on_the_mesh": {"highest_filled": -6.4, "shares_of_those_on_the_adsorbate": [0.08]}}}, "runs_below": "They are those on the slab with its adsorbate, and any that ran out of memory. The references' had like inputs, and are left out with their warnings. The first steps were stopped after six on purpose, which the DFT code can call a failure.", "run_times": ["search for poses with the learned potential PET-MAD-S 1.6.0 and D3 (91 atoms): 353 s on 16 vCPUs (Intel Xeon).", "r²SCAN+rVV10 first steps from several poses in the DFT code, 4 runs (91 atoms): 414 to 552 s each on 8 vCPUs (AMD EPYC).", "r²SCAN+rVV10 relaxation (91 atoms): 130 s on 8 vCPUs (AMD EPYC).", "r²SCAN+rVV10 forces at displaced structures, for vibrations, in the DFT code (91 atoms): 211 s on 8 vCPUs (AMD EPYC).", "r²SCAN+rVV10 single point, 2 runs (91 atoms): 94 to 247 s each on 8 vCPUs (AMD EPYC).", "rev-vdW-DF2 and RPBE single points (91 atoms): 34 s on 8 vCPUs (AMD EPYC).", "HSE06 single point (91 atoms): 12 s on one H200.", "ωB97M-V single point (91 atoms): 25 s on one H200."]}